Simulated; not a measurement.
{"film": "amorphous InGaZnO₄ of low density (4.75 g/cm³)", "defect": "an oxygen vacancy", "method": "Plane-wave PAW DFT in VASP 6.6.1, with the potentials In_d, Ga_d_GW, Zn, O and H, at 450 eV, in a periodic amorphous cell of about 72 metal atoms, made self-consistent at the one k-point (¼, ¼, ¼). Each run begins with a rough one in PBEsol, which in a charged cell gives a BRMIX warning, as it starts from neutral atoms. Every run is a single point at a structure that r²SCAN relaxed in our DFT code, in a cell that a learned potential had quenched. A defect's structure is a minimum from a search about one site. It needn't be the lowest there, nor its charge the stable one. The cell has one defect for about 100 O, and a uniform background cancels any charge. Its O are matched to the perfect film's by the least movement, which also names any vacant site, and a distance from the defect is from the nearest of that site and its H. r²SCAN and LAK are meta-GGAs, and HSE06 is a screened hybrid. A shift is a core electron's binding energy, as XPS sees it, less its element's mean in the perfect cell. An initial-state shift has no hole, and is that of the depth of r²SCAN's 1s level, for the metals too. A shift with the hole comes from the cost in total energy of taking an electron from one atom's O 1s, In 3d, Ga 2p or Zn 2p shell and out of the cell, while the valence electrons relax, without spin, and the atoms and the other core electrons are held. That cost less the 1s level's depth is set against its mean over eight O, or two atoms of that metal, drawn at random from the perfect cell, and the difference is added to the initial-state shift. A defect's cell is aligned with the perfect one on the levels of the half of the atoms that lie furthest from the defect. The atoms described are any hydroxyl's O, the nearest metal to any H on metal and, where electrons are trapped, the nearby metal or pair of metals whose spheres gain most s electrons in r²SCAN. Beside an H, those must also match the metals that hold the electrons in our DFT code. If that leaves no O or no metal, the most changed one is added, which is that within 4 Å whose 1s level the defect moves most, up or down. In, Ga and Zn count as bonded to O within 2.65, 2.35 and 2.5 Å, and to H within 2.45, 2.2 and 2.25, and H to O within 1.3.", "film's_making": "The film is modelled by 8 cubic, periodic and stoichiometric cells of 168 atoms, with no surface and no hydrogen of their own. A learned potential cooled each from a melt, at 10 K/ps from 1,900 to 700 K, in a swollen box that it then released, which left it less dense, with wider voids. r²SCAN relaxed the cells to zero pressure, though a cube keeps a shear stress of about 1 GPa, and aged them: it put a vacancy (neutral, and +2) or a proton at each O, or a hydride beside each metal atom, relaxed, undid that and relaxed again, and kept any form that was over 0.04 eV lower with no O–O or metal–metal bond. A wider search can still find lower ones. A sputtered or ALD film isn't made so, and its structure may differ.", "known_errors": "An initial-state shift can have the wrong sign beside a defect: in our first 450 or so defects, r²SCAN's hole added 0.4 to 1.0 eV at a hydroxyl, and took 0.3 to 1.0 eV from a metal with trapped electrons, 0.2 ± 0.1 from a hydride's metal and 0.1 ± 0.2 from an O beside a vacancy. Beside a charged defect that was alone, with no free carriers, the shifts would be roughly 0.2 eV higher for each positive charge and lower for each negative one, which can be 100% of them, and that isn't added. The few drawn atoms leave the zero of the shifts with a hole unsure by about 0.04 eV, or 8% of a shift of 0.5 eV. In five defects' cells, a cutoff of 600 eV or four k-points moved r²SCAN's shifts by at most 0.01 eV, or 2% of their mean size. Between gases, such shifts were within about 5% of those of PySCF with all electrons, though each metal had only two or three gases. No larger cell was tried, and no second code has repeated a film.", "lab_check": "Against hydroxyls' measured O 1s shifts in eight crystalline hydroxides and oxyhydroxides, r²SCAN's were 14% (0.16 eV) off on average, mostly too small, which passes our bar of 25%. LAK's and HSE06's were 12% off. In amorphous InGaZnO₄, ZnGa₂O₄ and ZnAl₂O₄, seven separations of O 1s from a metal's line, less the same in that metal's own oxide, were 92% (0.23 eV) off in r²SCAN, which misses that bar, though the sources themselves scatter by 0.1 to 0.3 eV. The shifts of metal–metal bonds in GaSe and InSe had the right sign and were 33% too small, but are too few for a test. No shift at a vacancy or a hydride was checked.", "series": "XPS shifts: oxygen vacancies in amorphous InGaZnO₄ of low density (4.75 g/cm³)", "cell": {"name": "cell 6, site 164", "atoms_with_no_defect": "In24 Ga24 Zn24 O96", "side_Å": 13.84, "film's_density_g/cm³": 4.75}, "charge": "+2", "metals_about_the_vacant_site_in_the_perfect_film": "In3", "atoms_within_4_Å_of_the_defect_or_described_below,_by_their_numbers_in_this_cell,_xyz_in_Å": "the vacant site: 0.00 0.00 0.00; In 17: 0.51 -0.83 2.00; In 16: -2.06 0.84 0.61; O 112: -0.01 -2.35 -0.69; O 125: -0.83 0.80 2.23; In 20: 1.20 2.06 -0.95; O 144: -0.89 2.39 -0.43; O 155: 2.42 0.27 1.16; O 157: -1.21 -2.06 1.89; Ga 39: 1.69 -2.86 -0.15; O 138: 0.32 1.69 -2.88; O 103: -3.28 -0.17 -0.66; O 122: 2.73 0.91 -1.83; O 161: -0.86 -1.00 -3.17; O 114: 1.90 -2.39 1.59; O 74: 1.81 3.05 0.78; Zn 56: 0.74 -0.13 -3.59; Ga 46: -0.68 -2.67 -2.43; O 118: 2.88 -2.06 -1.32; In 13: -1.67 -3.40 0.33; In 7: 3.83 -0.30 -0.50", "about_this_form": ["A wider search in r²SCAN has since found a lower form at this site and charge.", "The film doesn't go back once this defect is undone, so its changes include a lasting rearrangement."], "atoms": [{"line": "O 1s of atom 125", "is": "the most changed O within 4 Å", "neighbours_(and_how_many_O_each_metal_has)": "Zn at 2.03 Å (5 O), In at 2.04 Å (4 O), In at 2.13 Å (5 O)", "from_the_defect_Å": 2.52, "in_the_perfect_film": "Zn at 1.91 Å (4 O), In at 2.10 Å (5 O), In at 2.19 Å (6 O)", "moved_from_there_Å": 0.46, "initial-state_shift_in_r²SCAN_eV": 0.57, "of_which_the_change_from_the_perfect_film_eV": 0.9, "shift_with_the_hole_eV": {"r²SCAN": 0.25, "LAK": 0.27, "HSE06": 0.31}}, {"line": "In 3d of atom 16", "is": "the most changed metal within 4 Å", "neighbours": "O at 2.03, 2.04, 2.20 and 2.22 Å; nearest metal In at 3.27 Å", "from_the_defect_Å": 2.3, "in_the_perfect_film": "O at 2.05, 2.10, 2.12, 2.20 and 2.41 Å; nearest metal In at 3.07 Å", "moved_from_there_Å": 0.18, "initial-state_shift_in_r²SCAN_eV": 1.22, "of_which_the_change_from_the_perfect_film_eV": 0.97, "shift_with_the_hole_eV": {"r²SCAN": 1.02, "LAK": 1.06, "HSE06": 1.14}}], "other_atoms_within_4_Å": {"columns": "the atom (and its neighbours), its distance from the defect in Å, its initial-state shift in r²SCAN, and the change in that from the perfect film, in eV", "rows": ["In 17 (5 O, was 6 O) 2.23 0.21 0.80", "O 112 (InGa2) 2.45 0.12 -0.34", "In 20 (5 O) 2.56 0.90 0.75", "O 144 (In3Zn) 2.58 1.29 0.72", "O 155 (In3Ga) 2.70 0.23 0.47", "O 157 (In3) 3.05 0.02 0.29", "Ga 39 (4 O) 3.32 -0.35 -0.22", "O 138 (In3Zn) 3.35 0.51 0.40", "O 103 (In3) 3.35 0.25 0.38", "O 122 (In2Zn2) 3.41 0.18 0.29", "O 161 (Ga2Zn) 3.43 0.40 0.17", "O 114 (In2Ga) 3.45 -0.28 0.27", "O 74 (In2Ga) 3.62 0.36 0.28", "Zn 56 (3 O) 3.67 0.76 0.17", "Ga 46 (4 O) 3.68 0.00 -0.13", "O 118 (InGaZn) 3.78 0.07 -0.01", "In 13 (5 O, was 4 O) 3.80 0.14 -0.21", "In 7 (6 O) 3.88 -0.26 0.02"]}, "initial-state_shifts_in_r²SCAN_of_the_cell's_95_O": {"mean_change_from_the_perfect_film_of_the_12_within_4_Å_eV": 0.32, "greatest_eV": {"here": 1.46, "at_the_same_sites_in_the_perfect_film": 1.05}, "number_over_+0.8_eV": {"here": 6, "at_the_same_sites_in_the_perfect_film": 2}}, "rough_addition_to_the_shifts_beside_the_defect_if_it_were_alone,_with_no_background_or_free_carriers,_as_a_point_charge_in_the_film's_calculated_static_permittivity_eV": 0.62, "mean_seconds_for_one_hole_on_16_vCPUs,_with_the_last_two_starting_from_r²SCAN's_orbitals": {"the start in PBEsol": 322, "r²SCAN": 472, "LAK": 640, "HSE06": 2824}, "run_times": ["r²SCAN ground state, with core levels and field gradients, in VASP, 2 runs (167 to 168 atoms): 1,042 to 1,453 s each on 16 vCPUs (AMD EPYC, Intel Xeon).", "single points with a core hole in r²SCAN, then LAK, then HSE06, in VASP, 2 runs (167 atoms): 3,725 to 4,795 s each on 16 vCPUs (AMD EPYC, Intel Xeon).", "LAK ground state, with core levels and field gradients, in VASP (167 atoms): 1,189 s on 16 vCPUs (Intel Xeon).", "HSE06 ground state, with core levels and field gradients, in VASP (167 atoms): 3,117 s on 16 vCPUs (Intel Xeon)."]}